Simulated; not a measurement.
{"formula": "Zr2Co3CuAl2", "space_group": "P3m1", "property": "magnetic moments under pressure", "method": {"name": "r²SCAN, from cells of slightly less and more volume with the shape and atoms relaxed, at 0 K", "program": "dft", "known_error": "In our tests of r²SCAN on three strongly magnetic metals, the net moment's fall with pressure was within 12% of the measured one in two of them, but three times too small in YFe₂, and in 29 crystals whose d ln m/d ln V was 1 or more, another meta-GGA found no magnetic order in half, and typically differed by a factor of two in the rest."}, "notes": ["The remaining notes are on the crystal's structure and ground state.", "r²SCAN puts the magnetic metals Cr, Fe and Co too low in energy beside many of their compounds, so one that has been made can seem unstable, most of all where that element is among its competing phases.", "r²SCAN can give a metal moments that are too large, or that the real one lacks, and can choose the wrong order."], "caution": "The crystal's structure or ground state is in some doubt; see the notes after the results.", "values": {"log_moment_slope_with_log_volume": 2.05, "hydrostatic_bulk_modulus_GPa": 134}, "structure": {"cell": {"a": 4.166, "c": 7.932}, "sites": [["Zr", "1a", 0, 0, 0], ["Zr", "1b", "1/3", "2/3", 0.4834], ["Co", "1a", 0, 0, 0.341], ["Co", "1a", 0, 0, 0.6451], ["Co", "1b", "1/3", "2/3", 0.1486], ["Cu", "1b", "1/3", "2/3", 0.826], ["Al", "1c", "2/3", "1/3", 0.2358], ["Al", "1c", "2/3", "1/3", 0.7332]], "relaxed_in": "r²SCAN", "starting_structure": "a calculated one from the Open Quantum Materials Database"}, "ground_state": {"method": "r²SCAN", "program": "dft", "energy_above_hull_meV_per_atom": 114, "magnetic_order": "antiferromagnetic"}, "notes_on_the_results": {"notes": ["With 2% less and more volume (steps of 0.02 in ln V), and the shape and atoms relaxed, in the same magnetic order, the pressure changes by +2.79 and −2.57 GPa, which is a bulk modulus of 134 GPa. Each 1% of volume changes a by 0.33% and c by 0.33%.", "The integral of the spin density's size, which is 0.60 μB per atom, changes by −4.25% when squeezed and by +3.96% when stretched, so d ln m/d ln V is 2.05.", "The remaining notes are on the crystal's structure and ground state.", "In its magnetic order, a distortion strains the crystal by up to 0.2%, which is averaged out in the structure that is given."]}, "run_times": {"this_property": ["r²SCAN relaxation in a fixed cell, 7 runs (16 atoms, 384 k-points, spin-polarised): from 34 s (1 step) to 3.0 min (4 steps) on 16 vCPUs, summing to 12 min."]}}